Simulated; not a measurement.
{"formula": "Cu2HgSiS4", "space_group": "I-42m", "property": "spin–orbit splittings at the band edges", "method": {"name": "r²SCAN with spin–orbit coupling", "program": "dft", "known_error": "In our tests on 11 semiconductors with no atom heavier than tellurium, r²SCAN's split-off energies were typically 5% under the measured ones (in Carrier and Wei, arXiv:cond-mat/0403409), while its gaps are usually too narrow, and its spin splittings have had only one test against measurement (Sakano et al., arXiv:1205.3005)."}, "notes": ["The bands, and so the gap, were made self-consistent with spin–orbit coupling, with no atom moved.", "The remaining notes are on the crystal's structure and ground state.", "r²SCAN puts Cu's and Ag's filled d levels too high, so such a compound's gap is typically 0.6 to 1.1 eV too narrow, and can close."], "values": {"r²SCAN_gap_without_the_coupling_eV": 0.7, "r²SCAN_gap_with_the_coupling_eV": 0.66, "valence_top_at": "Γ", "conduction_bottom_at": "Γ", "valence_split_off_energy_eV": 0.068, "valence_spin_splitting_meV": 0, "valence_spin_splitting_coefficient_α_eV_Å": "under 0.05", "conduction_spin_splitting_meV": 0, "conduction_spin_splitting_coefficient_α_eV_Å": "under 0.05"}, "structure": {"cell": {"a": 5.467, "c": 10.276}, "sites": [["Cu", "4d", 0, 0.5, 0.25], ["Hg", "2a", 0, 0, 0], ["Si", "2b", 0, 0, 0.5], ["S", "8i", 0.2167, 0.2167, 0.3692]], "relaxed_in": "r²SCAN", "starting_structure": "a calculated one from the Alexandria database"}, "ground_state": {"method": "r²SCAN", "program": "dft", "energy_above_hull_meV_per_atom": 0, "magnetic_order": "none"}, "notes_on_the_results": {"notes": ["Without the coupling, the valence edge at Γ has three levels within 30 meV. With it, the second pair of levels there lies 61 meV lower than the first, and the third 83 meV lower. That fits one threefold level which the crystal field has split, with a split-off energy of 68 meV, though the levels' orbitals weren't examined. The coupling has the reverse of its sign in p orbitals, so papers often give this energy a minus sign.", "Without the coupling, the conduction edge isn't a threefold level that lies clear of the other bands, so it gets no split-off energy.", "Spins at the valence edge: the band's two branches lie within 1 meV of each other. Near Γ they have no splitting that is linear in k, or one with a coefficient under 0.05 eV Å.", "Spins at the conduction edge: the band's two branches lie within 1 meV of each other. Near Γ they have no splitting that is linear in k, or one with a coefficient under 0.05 eV Å."]}, "run_times": {"this_property": ["r²SCAN+SOC single point with band energies (8 atoms, 5×5×5 k-mesh, with a search for the band edges over many further k-points): 13 s on 16 vCPUs (AMD EPYC)."]}}